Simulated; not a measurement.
{"formula": "Sc3P2Te", "space_group": "P6_3/mmc", "property": "optical response and colour of a metal", "method": {"name": "r²SCAN", "program": "dft", "known_error": "In our tests on 21 metals, its reflectance near 633 nm missed the measured one by 4 percentage points in the median, but by 19 to 28 in copper, TiN and AuAl₂, and in an earlier test by 38 in VN."}, "notes": ["The spectrum is that of independent particles, without local fields or spin–orbit coupling. The free electrons' damping isn't calculated, but taken as 0.1 eV. The transitions between bands are smeared by 0.1 eV, and their lifetimes, which would smooth peaks and dips, are left out.", "A reflectance is a flat surface's at normal incidence, and the colour is that of its mirror reflection in daylight. They and ε are means over polarisations. The film is free-standing and has that mean ε, and the sunlight is AM1.5G. The sphere is far smaller than the wavelength, and a value for a range is a mean over photon energy. The dip is the lowest clear local minimum from 390 to 750 nm, and its place is only rough.", "The lowest plasmon is taken as the first energy at which ε₁ rises through zero with an ε₂ under 2, or under 5 if that zero is sharp. The strongest peak of energy loss can lie far higher. Over 8 eV ε₁ often grazes zero, so the plasmon can be many eV wide, and another zero could have counted. Its energy hasn't been tested against measurement."], "values": {"unscreened_plasma_energy_of_free_electrons_eV": 3.02, "least_unscreened_plasma_energy_over_polarisations_eV": 0.46, "polarisation_of_plasmon_and_onset": "across c", "lowest_plasmon_eV": 17.44, "interband_onset_eV": 0.7, "reflectance_percent": {"450 nm": 38, "550 nm": 35, "633 nm": 31, "650 nm": 32}, "permittivity_at_633_nm": {"ε1": 5.6, "ε2": 7.6}, "dip_in_reflectance": {"wavelength_nm": 620, "reflectance_percent": 31}, "interband_ε2": {"0.5 eV": 0.08, "0.75 eV": 3.4, "1 eV": 14, "1.25 eV": 22, "1.5 eV": 14, "2 eV": 7.3, "3 eV": 12, "5 eV": 8.9}, "colour_CIELAB": {"L*": 65, "a*": -2, "b*": -5, "C*": 5}, "sunlight_absorbed_by_an_opaque_piece_percent": 59, "daylight_through_a_10_nm_film_percent": 44, "width_of_hyperbolic_range_eV": 0.44, "absorption_of_a_small_sphere_in_water_um2_per_um3": {"400 to 700 nm": 12, "700 to 1350 nm": 7.3}, "mean_interband_ε2_from_800_to_2500_nm": 12}, "structure": {"cell": {"a": 3.865, "c": 19.256}, "sites": [["Sc", "2a", 0, 0, 0], ["Sc", "4f", "1/3", "2/3", 0.1481], ["P", "4f", "1/3", "2/3", 0.5783], ["Te", "2b", 0, 0, 0.25]], "relaxed_in": "r²SCAN", "starting_structure": "a calculated one from the Alexandria database"}, "ground_state": {"method": "r²SCAN", "program": "dft", "energy_above_hull_meV_per_atom": 0, "magnetic_order": "none"}, "notes_on_the_results": {"notes": ["The free electrons' plasma energy is 3.02 eV (3.7 across c and 0.5 along c). The plasmon is given for light polarised across c, where the crystal conducts best. That polarisation's ε₁ first rises through zero at 0.82 eV, but with an ε₂ of 5.4 that is too damped to count as a plasmon. The lowest zero that is sharp, or has little loss, is the plasmon at 17.44 eV.", "Up to 8 eV, the mean ε₂ of the transitions between bands has local peaks of 22 at 1.2 eV and 12 at 3.0 eV. For light polarised across c, the ε₂ of the transitions between bands first reaches 1 at 0.70 eV. A clear window, in which it stays under 1 just above the plasmon, is looked for only where the plasmon lies under 5 eV.", "At 633 nm, by axis, ε is 6.5 + 5.8i across c and 3.7 + 11i along c. Depending on the polarisation, it reflects 28% across c and 39% along c, a contrast of 12 points by the unrounded values.", "Between 0.5 and 5 eV, a small sphere of it in water absorbs with its most prominent peak at 0.77 eV, where its cross-section for each volume is 11 μm² per μm³ and ε is −3.2 + 5.0i for the polarisation that absorbs most. By 5 eV that cross-section has risen further, to 50. The sphere's plasmon needs ε₁ near −3.5 and a small ε₂.", "From 0.3 eV, the lowest energy that is looked at, to 0.74 eV the crystal is hyperbolic: ε₁ is negative for one polarisation and positive for another, and in both larger in size than ε₂. The loss matters least at 0.50 eV, where ε is −36 + 10i across c and 29 + 0.33i along c. Its upper end is set by the negative ε₁, and just beyond it ε is −4.6 + 4.9i across c."]}, "run_times": {"this_property": ["r²SCAN single point with independent-particle optics (12 atoms, 363 k-points, 162 bands, k·p interpolation between the k-points): 1.8 min on 4 vCPUs (AMD EPYC)."]}}